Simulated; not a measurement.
{"formula": "Cd(BF4)F", "space_group": "C2/c", "property": "electric field gradients and quadrupole couplings", "method": {"name": "r²SCAN", "program": "dft", "known_error": "In our tests on 74 crystals, 83 quadrupole couplings of various elements lay typically 10% from the measured ones, and within 25% four times in five, though small ones can be far off."}, "notes": ["The gradients are for atoms at rest. Vzz is the tensor's principal value of largest size. A coupling is the size of eQVzz/h, for the isotope's tabulated quadrupole moment Q (Stone, IAEA, INDC(NDS)-0833, 2021). A site's number counts its element's sites in the structure's order.", "The remaining notes are on the crystal's structure and ground state.", "The gap of a halide in r²SCAN is typically 25 to 35% too narrow, by our tests."], "structure": {"cell": {"a": 7.99, "b": 7.319, "c": 7.918, "beta": 120.42}, "sites": [["Cd", "4a", 0, 0, 0], ["B", "4e", 0, 0.4082, 0.25], ["F", "4e", 0, 0.9098, 0.25], ["F", "8f", 0.0219, 0.2977, 0.4053], ["F", "8f", 0.1642, 0.4815, 0.8158]], "relaxed_in": "r²SCAN", "starting_structure": "a calculated one from the Alexandria database"}, "values": {"sites": {"Cd": {"Vzz_1e21_V_per_m2": -17.1, "asymmetry": 0.15}, "B": {"Vzz_1e21_V_per_m2": -0.095, "asymmetry": 0.76, "Vzz_axis": "at 35° to its shortest bond (to F)", "isotope": "11B", "quadrupole_coupling_size_MHz": 0.093, "highest_NQR_line_MHz": 0.051}, "F1": {"Vzz_1e21_V_per_m2": 12.1, "asymmetry": 0.19}, "F2": {"Vzz_1e21_V_per_m2": 15.9, "asymmetry": 0.08}, "F3": {"Vzz_1e21_V_per_m2": 16.0, "asymmetry": 0.14}}}, "ground_state": {"method": "r²SCAN", "program": "dft", "energy_above_hull_meV_per_atom": 47, "magnetic_order": "none"}, "notes_on_the_results": {"notes": ["By Löwdin's projections, B's p orbital along the axis of Vzz holds 0.51 electrons, and the two across it 0.50 each on average. These counts move charge from anions to cations, so they compare only between sites with like neighbours, and to about 0.03 electron. In our tests an imbalance of under 0.2 electron followed the gradient poorly."]}, "run_times": {"this_property": ["r²SCAN single point with electric field gradients (14 atoms, 180 k-points): 21 s on 4 vCPUs (Intel Xeon).", "r²SCAN single point (14 atoms, 180 k-points): 31 s on 4 vCPUs (Intel Xeon).", "Together these used 3.5 vCPU-minutes."]}}